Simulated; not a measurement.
{"series": "the passivants of one O vacancy (at O227, a vacancy of O) in a stack of amorphous Al₂O₃ on amorphous SiO₂, by the passivant", "what_changes": "the passivant", "about": "These values are gathered from the members' own records, and the series may have further members that aren't given here. A pair of members is compared in the methods that have both. The methods disagree on it if two put it in opposite orders, each by more than any stated margin, and it's otherwise too close to tell if one is within that margin. Signs are counted likewise. A percentage is null where the mean size is within the margin. Agreement between methods doesn't show that they're right.", "quantities": [{"quantity": "the binding energy against the free atoms or radicals, in eV, with the Fermi level at mid-gap in amorphous Al₂O₃"}, {"quantity": "the energy that passivation takes up, in eV, with atoms exchanged with their elements and the Fermi level at mid-gap in amorphous Al₂O₃"}, {"quantity": "the level +1/0 with the passivant, in eV over the valence edge of amorphous Al₂O₃", "methods_and_checks": ["Plane-wave PAW DFT, with waves that fade out about a cutoff of 510 eV and end at 561, the one k-point (¼, ¼, ¼) and 0.01 eV of Gaussian smearing. The meta-GGA r²SCAN and the screened hybrid HSE06 each relaxed all the atoms, at a fixed lattice. The learned potential PET-MAD proposed the forms. Each defect is in its lowest held charge, and a group such as OH is whole unless a note says otherwise. A layer's band edges are calculated apart, in the same functional on a k-mesh, and lined up by the potential at its inner atoms. They are the bulk material's, and lack a thin layer's confinement, though a monolayer's are those of the lone sheet. A crystal's have r²SCAN's shift from spin–orbit coupling, which nothing else has, and a glass's lie in the tails of its bands. Against 10 measured activation energies of H₂'s reaction with dangling bonds and of the H's loss, with zero-point terms, HSE06 was 0.35 eV off on average (16% of their size). That missed our marks, but beat predicting no change between like cases. The others' mean misses were: HISS 0.36 eV (17%), r²SCAN 0.39 eV (18%). At the Si and Ge of a channel, its barriers counted from H₂ in the gas were on average 0.33 eV too low (21%), and its energies to free an H atom 0.48 eV too high (18%). Some of the measured barriers count from H₂ dissolved in the oxide, which could move that first error by 0.1 eV (6%) either way. Those are all in Si, SiGe, SiC or SiO₂, and no other material's, passivant's or step's energy was checked. r²SCAN's anharmonic X–H stretches were on average 2.6% from 12 measured ones, some of them on free surfaces. That failed our check, as it did no better between like cases than predicting no change. Against 10 measured levels of dangling bonds at Si and SiC under SiO₂, HSE06 was 0.58 eV off on average (28% of the gap). That failed our check, as it did no better between like cases than predicting no change. On Si its +1/0 levels were on average 0.31 eV too low (28%), and its 0/−1 levels 0.13 eV too high (12%). On SiC those of a C adatom over a second-layer C, which may not be the measured centre, were 2.01 eV too high (62%). Against 46 measured levels of main-group defects in bulk crystals, placed in the middle of such stacks' channels, HSE06 gave a value for 43, and was 0.13 eV off on average (7% of the gap). That missed our marks, but beat predicting no change between like cases. Against 24 measured levels of transition metals placed likewise, HSE06 was 0.18 eV off on average (13% of the gap). That passed our check. Against 9 measured levels in insulators, which are less surely assigned, HSE06 gave a value for 7, and was 0.54 eV off on average (8% of the insulator's calculated gap), mostly too low. That missed our marks, but beat predicting no change between like cases. Against 36 measured valence offsets at insulators, HSE06 was 0.73 eV off on average (36% of their size), mostly too low. That missed our marks, but beat predicting no change between like cases. HSE06's isotropic hyperfine couplings were a median of 22% from 9 measured ones. That missed our marks, but beat predicting no change between like cases."], "members": [{"member": "F", "note": "In HSE06 these two charges are never the lowest together. Bare: In HSE06 these atoms have left their sites in the clean stack, by up to 2.0 Å: in charge +2, Al28 and Al48; in charge +1, Al28. The energies and levels of such a charge include that rearrangement. ", "HSE06": 5.25, "TASK": 4.87, "r²SCAN": 4.32}, {"member": "H", "note": "In HSE06 these two charges are never the lowest together. In HSE06's charge +3 the passivant has left the vacancy's neighbours, and bonds only to O99. The vacancy has itself moved or spread, so that charge's energies and levels include a rearrangement. In HSE06's charge +2 the passivant has left the vacancy's neighbours, and bonds only to O99. That charge's energies and levels are those of the open vacancy with the passivant beside it. This site's other passivants may count from the higher form, so their energies needn't compare with these. Bare: In HSE06's charge +2 the form given has rebonded, so that the defect left the site at which it was made, or spread into the glass. A level to a charge that stayed includes that rearrangement, which needn't be undone when the carrier returns. With the passivant: In HSE06 these atoms have left their sites in the clean stack, by up to 3.0 Å: in charge +3, O99. The energies and levels of such a charge include that rearrangement. With the passivant: In charge +3 the atoms ended in different forms in HSE06 and r²SCAN, so part of their difference is one of structure. With the passivant: In HSE06's charge +2 the stack has rebonded well beyond the defect, and an atom over 5 Å away has moved by over 1 Å. Its energy and levels include that rearrangement. With the passivant: In HSE06 the far atoms' potential fits the model of charge +3 and +2 poorly, so its correction is less sure.", "HSE06": 5.01, "TASK": 4.42, "r²SCAN": 4.09}], "agreement": {"margin": 0.05, "TASK against HSE06": {"on_each_member's_sign": {"agree": 2, "disagree": 0}, "on_each_pair's_order": {"agree": 1, "disagree": 0}, "mean_difference": -0.485, "mean_absolute_difference_as_percent_of_the_mean_size": 9.5, "mean_absolute_difference_in_changes_between_members_as_percent_of_their_mean_size": 87.5}, "r²SCAN against HSE06": {"on_each_member's_sign": {"agree": 2, "disagree": 0}, "on_each_pair's_order": {"agree": 1, "disagree": 0}, "mean_difference": -0.925, "mean_absolute_difference_as_percent_of_the_mean_size": 18.0, "mean_absolute_difference_in_changes_between_members_as_percent_of_their_mean_size": 4.2}}}, {"quantity": "the level +1/−1 with the passivant, in eV over the valence edge of amorphous Al₂O₃", "methods_and_checks": ["Plane-wave PAW DFT, with waves that fade out about a cutoff of 510 eV and end at 561, the one k-point (¼, ¼, ¼) and 0.01 eV of Gaussian smearing. The meta-GGA r²SCAN and the screened hybrid HSE06 each relaxed all the atoms, at a fixed lattice. The learned potential PET-MAD proposed the forms. Each defect is in its lowest held charge, and a group such as OH is whole unless a note says otherwise. A layer's band edges are calculated apart, in the same functional on a k-mesh, and lined up by the potential at its inner atoms. They are the bulk material's, and lack a thin layer's confinement, though a monolayer's are those of the lone sheet. A crystal's have r²SCAN's shift from spin–orbit coupling, which nothing else has, and a glass's lie in the tails of its bands. Against 10 measured activation energies of H₂'s reaction with dangling bonds and of the H's loss, with zero-point terms, HSE06 was 0.35 eV off on average (16% of their size). That missed our marks, but beat predicting no change between like cases. The others' mean misses were: HISS 0.36 eV (17%), r²SCAN 0.39 eV (18%). At the Si and Ge of a channel, its barriers counted from H₂ in the gas were on average 0.33 eV too low (21%), and its energies to free an H atom 0.48 eV too high (18%). Some of the measured barriers count from H₂ dissolved in the oxide, which could move that first error by 0.1 eV (6%) either way. Those are all in Si, SiGe, SiC or SiO₂, and no other material's, passivant's or step's energy was checked. r²SCAN's anharmonic X–H stretches were on average 2.6% from 12 measured ones, some of them on free surfaces. That failed our check, as it did no better between like cases than predicting no change. Against 10 measured levels of dangling bonds at Si and SiC under SiO₂, HSE06 was 0.58 eV off on average (28% of the gap). That failed our check, as it did no better between like cases than predicting no change. On Si its +1/0 levels were on average 0.31 eV too low (28%), and its 0/−1 levels 0.13 eV too high (12%). On SiC those of a C adatom over a second-layer C, which may not be the measured centre, were 2.01 eV too high (62%). Against 46 measured levels of main-group defects in bulk crystals, placed in the middle of such stacks' channels, HSE06 gave a value for 43, and was 0.13 eV off on average (7% of the gap). That missed our marks, but beat predicting no change between like cases. Against 24 measured levels of transition metals placed likewise, HSE06 was 0.18 eV off on average (13% of the gap). That passed our check. Against 9 measured levels in insulators, which are less surely assigned, HSE06 gave a value for 7, and was 0.54 eV off on average (8% of the insulator's calculated gap), mostly too low. That missed our marks, but beat predicting no change between like cases. Against 36 measured valence offsets at insulators, HSE06 was 0.73 eV off on average (36% of their size), mostly too low. That missed our marks, but beat predicting no change between like cases. HSE06's isotropic hyperfine couplings were a median of 22% from 9 measured ones. That missed our marks, but beat predicting no change between like cases."], "members": [{"member": "F", "note": "Bare: In HSE06 these atoms have left their sites in the clean stack, by up to 2.0 Å: in charge +2, Al28 and Al48; in charge +1, Al28. The energies and levels of such a charge include that rearrangement. ", "HSE06": 4.64, "TASK": 4.4, "r²SCAN": 3.79}, {"member": "H", "note": "In HSE06's charge +3 the passivant has left the vacancy's neighbours, and bonds only to O99. The vacancy has itself moved or spread, so that charge's energies and levels include a rearrangement. In HSE06's charge +2 the passivant has left the vacancy's neighbours, and bonds only to O99. That charge's energies and levels are those of the open vacancy with the passivant beside it. This site's other passivants may count from the higher form, so their energies needn't compare with these. Bare: In HSE06's charge +2 the form given has rebonded, so that the defect left the site at which it was made, or spread into the glass. A level to a charge that stayed includes that rearrangement, which needn't be undone when the carrier returns. With the passivant: In HSE06 these atoms have left their sites in the clean stack, by up to 3.0 Å: in charge +3, O99. The energies and levels of such a charge include that rearrangement. With the passivant: In charge +3 the atoms ended in different forms in HSE06 and r²SCAN, so part of their difference is one of structure. With the passivant: In HSE06's charge +2 the stack has rebonded well beyond the defect, and an atom over 5 Å away has moved by over 1 Å. Its energy and levels include that rearrangement. With the passivant: In HSE06 the far atoms' potential fits the model of charge +3 and +2 poorly, so its correction is less sure.", "HSE06": 4.51, "TASK": 4.11, "r²SCAN": 3.67}], "agreement": {"margin": 0.05, "TASK against HSE06": {"on_each_member's_sign": {"agree": 2, "disagree": 0}, "on_each_pair's_order": {"agree": 1, "disagree": 0}, "mean_difference": -0.32, "mean_absolute_difference_as_percent_of_the_mean_size": 7.0, "mean_absolute_difference_in_changes_between_members_as_percent_of_their_mean_size": 123.1}, "r²SCAN against HSE06": {"on_each_member's_sign": {"agree": 2, "disagree": 0}, "on_each_pair's_order": {"agree": 1, "disagree": 0}, "mean_difference": -0.845, "mean_absolute_difference_as_percent_of_the_mean_size": 18.5, "mean_absolute_difference_in_changes_between_members_as_percent_of_their_mean_size": 7.7}}}, {"quantity": "the level 0/−1 with the passivant, in eV over the valence edge of amorphous Al₂O₃", "methods_and_checks": ["Plane-wave PAW DFT, with waves that fade out about a cutoff of 510 eV and end at 561, the one k-point (¼, ¼, ¼) and 0.01 eV of Gaussian smearing. The meta-GGA r²SCAN and the screened hybrid HSE06 each relaxed all the atoms, at a fixed lattice. The learned potential PET-MAD proposed the forms. Each defect is in its lowest held charge, and a group such as OH is whole unless a note says otherwise. A layer's band edges are calculated apart, in the same functional on a k-mesh, and lined up by the potential at its inner atoms. They are the bulk material's, and lack a thin layer's confinement, though a monolayer's are those of the lone sheet. A crystal's have r²SCAN's shift from spin–orbit coupling, which nothing else has, and a glass's lie in the tails of its bands. Against 10 measured activation energies of H₂'s reaction with dangling bonds and of the H's loss, with zero-point terms, HSE06 was 0.35 eV off on average (16% of their size). That missed our marks, but beat predicting no change between like cases. The others' mean misses were: HISS 0.36 eV (17%), r²SCAN 0.39 eV (18%). At the Si and Ge of a channel, its barriers counted from H₂ in the gas were on average 0.33 eV too low (21%), and its energies to free an H atom 0.48 eV too high (18%). Some of the measured barriers count from H₂ dissolved in the oxide, which could move that first error by 0.1 eV (6%) either way. Those are all in Si, SiGe, SiC or SiO₂, and no other material's, passivant's or step's energy was checked. r²SCAN's anharmonic X–H stretches were on average 2.6% from 12 measured ones, some of them on free surfaces. That failed our check, as it did no better between like cases than predicting no change. Against 10 measured levels of dangling bonds at Si and SiC under SiO₂, HSE06 was 0.58 eV off on average (28% of the gap). That failed our check, as it did no better between like cases than predicting no change. On Si its +1/0 levels were on average 0.31 eV too low (28%), and its 0/−1 levels 0.13 eV too high (12%). On SiC those of a C adatom over a second-layer C, which may not be the measured centre, were 2.01 eV too high (62%). Against 46 measured levels of main-group defects in bulk crystals, placed in the middle of such stacks' channels, HSE06 gave a value for 43, and was 0.13 eV off on average (7% of the gap). That missed our marks, but beat predicting no change between like cases. Against 24 measured levels of transition metals placed likewise, HSE06 was 0.18 eV off on average (13% of the gap). That passed our check. Against 9 measured levels in insulators, which are less surely assigned, HSE06 gave a value for 7, and was 0.54 eV off on average (8% of the insulator's calculated gap), mostly too low. That missed our marks, but beat predicting no change between like cases. Against 36 measured valence offsets at insulators, HSE06 was 0.73 eV off on average (36% of their size), mostly too low. That missed our marks, but beat predicting no change between like cases. HSE06's isotropic hyperfine couplings were a median of 22% from 9 measured ones. That missed our marks, but beat predicting no change between like cases."], "members": [{"member": "F", "note": "In HSE06 these two charges are never the lowest together. Bare: In HSE06 these atoms have left their sites in the clean stack, by up to 2.0 Å: in charge +2, Al28 and Al48; in charge +1, Al28. The energies and levels of such a charge include that rearrangement. ", "HSE06": 4.03, "TASK": 3.94, "r²SCAN": 3.26}, {"member": "H", "note": "In HSE06 these two charges are never the lowest together. In HSE06's charge +3 the passivant has left the vacancy's neighbours, and bonds only to O99. The vacancy has itself moved or spread, so that charge's energies and levels include a rearrangement. In HSE06's charge +2 the passivant has left the vacancy's neighbours, and bonds only to O99. That charge's energies and levels are those of the open vacancy with the passivant beside it. This site's other passivants may count from the higher form, so their energies needn't compare with these. Bare: In HSE06's charge +2 the form given has rebonded, so that the defect left the site at which it was made, or spread into the glass. A level to a charge that stayed includes that rearrangement, which needn't be undone when the carrier returns. With the passivant: In HSE06 these atoms have left their sites in the clean stack, by up to 3.0 Å: in charge +3, O99. The energies and levels of such a charge include that rearrangement. With the passivant: In charge +3 the atoms ended in different forms in HSE06 and r²SCAN, so part of their difference is one of structure. With the passivant: In HSE06's charge +2 the stack has rebonded well beyond the defect, and an atom over 5 Å away has moved by over 1 Å. Its energy and levels include that rearrangement. With the passivant: In HSE06 the far atoms' potential fits the model of charge +3 and +2 poorly, so its correction is less sure.", "HSE06": 4.01, "TASK": 3.8, "r²SCAN": 3.26}], "agreement": {"margin": 0.05, "TASK against HSE06": {"on_each_member's_sign": {"agree": 2, "disagree": 0}, "on_each_pair's_order": {"agree": 0, "disagree": 0, "too_close_to_tell": 1}, "mean_difference": -0.15, "mean_absolute_difference_as_percent_of_the_mean_size": 3.7, "mean_absolute_difference_in_changes_between_members_as_percent_of_their_mean_size": null}, "r²SCAN against HSE06": {"on_each_member's_sign": {"agree": 2, "disagree": 0}, "on_each_pair's_order": {"agree": 0, "disagree": 0, "too_close_to_tell": 1}, "mean_difference": -0.76, "mean_absolute_difference_as_percent_of_the_mean_size": 18.9, "mean_absolute_difference_in_changes_between_members_as_percent_of_their_mean_size": null}}}]}